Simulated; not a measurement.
{"material": "amorphous SiO₂/largely crystalline HfO₂ with an oxide layer of 50% Sr and 50% V", "family": "dipole layers between amorphous silica and largely crystalline hafnia", "design": {"dopant": "V", "codopant": "Sr", "share": 50}, "added_cations_1e14_per_cm2": {"Sr": 3.63, "V": 3.63}, "method": "Learned potentials made this structure. NEP89 quenched the two films, and PET-MAD relaxed them, and then, with every mass set to 25 u, melted the middle of the stack at 5000 K, held it at 3200 K for 4.5 ps, cooled it to 1400 K in 9 ps and then to 100 K, and relaxed it. r²SCAN at 500 eV (PAW, Γ point, dipole correction) then relaxed it for up to 12 steps, towards 0.12 eV/Å. Atoms tagged 0 stayed where the potentials put them, and those tagged 2 moved as one body. The undoped stacks' and crystalline oxides' values were calculated beforehand in the DFT code, with the same PAW files. A threshold shift is the vacuum step of a blank, which is the same stack with a layer of HfO₂, less this stack's.", "check_against_measurements": "This method missed its check: for six elements, differences between mean shifts were 0.32 V off, where 0.25 was allowed and predicting no change gives 0.44. That supports a large change's direction, and not its size. The other quantities are unchecked. Measured with Sr alone, in other stacks: the most negative of five caps of unknown dose (Kirsch et al., Applied Physics Letters, 2008), whose shifts were 0.25 to 0.6 V in size (Sivasubramani et al., VLSI Symposium 2007). No measured shift was compared for V.", "limits": "There is no silicon channel, gate metal or fixed charge, and the layer was put at the interface by hand. The potentials have no explicit long-range electrostatics. PET-MAD's energies favour large dipoles more than r²SCAN's do, so it probably exaggerates differences between layers. The slab's free faces can set its gap. The melt's height is fixed by an assumed volume for each oxide, which the added thickness mostly repeats.", "note": "This is one small glass. Its step scatters from glass to glass by 0.6 to 1.2 V, depending on the layer, so only the mean of many is a prediction. A state's shares are as the DFT code divides it among the atoms, and another division would give other shares.", "zero_of_the_shifts": "The blank only adds HfO₂ to HfO₂, which should shift nothing, yet its vacuum step lies 0.26 ± 0.05 V from that of the stack with no layer, for an unknown cause. So the zero of these shifts is unsure by about that much, and those from the blank were mostly more negative than the measured ones.", "threshold_shift_of_all_cells_V": {"mean": -0.648, "standard_error": 0.08, "cells": 126, "mean_from_the_stack_with_no_layer": -0.387}, "r2SCAN": {"vacuum_step_hafnia_less_silica_eV": -0.651, "slab_gap_eV": 2.582, "highest_filled_state_shares": {"O": 0.95, "Si": 0.02, "Hf": 0.0, "Sr": 0.02, "V": 0.0}, "lowest_empty_state_shares": {"O": 0.27, "Si": 0.0, "Hf": 0.01, "Sr": 0.01, "V": 0.71}, "threshold_shift_V": -0.777, "largest_force_left_eV_per_angstrom": 0.098, "dopants": {"Sr": {"effective_coordination_number": 5.62, "oxygen_bond_angstrom": 2.561, "share_of_its_oxygens_on_Si": 0.47, "share_of_its_oxygens_on_Hf": 0.21}, "V": {"effective_coordination_number": 3.67, "oxygen_bond_angstrom": 1.71, "share_of_its_oxygens_on_Si": 0.13, "share_of_its_oxygens_on_Hf": 0.47}}, "Si_O_Si_bridges": 45, "oxygens_on_one_Si": 6, "O_O_bonds": 0}, "structure_from_the_learned_potentials": {"cell_angstrom": [10.5, 10.5, 30.0], "elements": "O Si Si Si O O O Si O O O Si Si O Si O Si Si Si O Si O O Si O O O Si Si O O O O O Si O O Si O O Si O O O O Si O O Si O O O O Si O Si O O O Si Si O O Si O O O O O O O O O O O O O O O Hf O O O Hf O O O Hf O O Hf O Hf O O O O Hf O O O Hf O O Hf O O Hf Hf Hf O O O Hf O Hf O O O O O Hf Hf Hf Hf O O O Hf Hf O O Hf O O O Hf Hf Hf O Hf O O O Sr O O V Sr O O O O V O O Sr O O Sr O V O O V O", "tags": "0011110000011011100100011010011000111010011111001101010011111000110111101221211111121212122121112112222112212112212122121212211112221222112122211111111111111111111111", "positions_angstrom": [[3.377, 3.662, 6.113], [4.443, 4.417, 7.096], [7.16, 6.578, 9.27], [1.818, 2.301, 14.197], [7.804, 7.11, 12.541], [0.273, 5.879, 14.943], [4.053, 10.207, 8.561], [3.452, 9.07, 7.558], [10.32, 10.194, 5.926], [0.429, 7.787, 7.209], [9.6, 4.135, 7.424], [3.929, 8.572, 12.048], [4.737, 0.31, 9.901], [0.727, 4.237, 5.469], [5.135, 5.731, 11.345], [4.246, 1.844, 10.147], [1.024, 7.593, 11.705], [1.226, 7.245, 8.558], [0.24, 4.218, 8.543], [0.405, 1.849, 14.964], [5.361, 7.169, 7.041], [0.87, 9.965, 8.381], [9.397, 2.346, 5.435], [8.517, 8.167, 11.55], [0.698, 1.157, 10.33], [4.699, 8.564, 6.654], [8.155, 1.962, 11.032], [9.644, 3.925, 5.837], [10.428, 0.563, 9.056], [2.287, 8.517, 12.158], [9.01, 10.458, 9.541], [4.219, 6.012, 6.974], [7.773, 5.666, 8.068], [6.551, 6.678, 6.049], [1.208, 2.259, 11.4], [1.211, 6.139, 12.453], [9.83, 3.84, 9.866], [0.819, 9.331, 6.881], [4.248, 4.412, 11.131], [2.749, 7.837, 8.396], [1.814, 3.294, 6.315], [8.229, 7.546, 10.032], [1.987, 1.667, 12.691], [10.292, 9.582, 14.796], [5.807, 5.52, 12.81], [1.57, 5.61, 14.021], [6.019, 4.172, 6.704], [0.948, 5.666, 8.654], [7.825, 0.407, 10.545], [6.37, 0.389, 9.835], [9.992, 1.498, 7.803], [10.058, 8.255, 12.04], [1.41, 1.772, 5.905], [3.68, 3.357, 10.055], [2.364, 9.515, 6.43], [7.235, 5.285, 6.559], [4.354, 7.14, 11.299], [2.111, 3.278, 10.518], [0.887, 7.63, 10.086], [9.076, 3.32, 11.234], [7.446, 5.589, 13.016], [4.112, 3.984, 8.621], [5.928, 7.349, 8.569], [10.37, 1.303, 6.221], [6.414, 5.63, 10.344], [10.382, 2.909, 12.121], [1.483, 3.366, 7.913], [7.847, 9.687, 11.664], [4.276, 9.858, 11.098], [8.282, 4.44, 12.119], [1.775, 3.92, 14.053], [8.346, 4.826, 5.442], [6.556, 2.975, 15.831], [3.421, 5.358, 22.747], [10.42, 0.107, 22.744], [8.668, 1.526, 20.89], [6.92, 7.885, 22.557], [5.133, 1.471, 20.847], [5.186, 4.037, 20.688], [3.461, 8.151, 20.402], [5.144, 6.749, 20.861], [7.152, 9.119, 18.5], [10.375, 1.514, 18.974], [10.421, 3.884, 24.133], [1.693, 9.256, 20.737], [8.669, 2.59, 24.504], [8.8, 6.727, 20.812], [1.67, 1.22, 23.027], [8.394, 0.908, 14.418], [5.17, 7.842, 24.512], [3.421, 3.882, 24.13], [10.462, 9.491, 18.903], [5.172, 1.22, 23.027], [0.145, 6.792, 18.848], [1.685, 6.751, 20.933], [6.931, 1.18, 19.01], [3.419, 2.631, 22.543], [8.772, 0.234, 19.224], [1.622, 1.513, 20.889], [1.674, 5.03, 24.564], [3.42, 0.104, 22.741], [8.67, 6.476, 23.044], [1.67, 2.59, 24.497], [6.958, 6.404, 19.062], [1.732, 5.433, 19.394], [8.671, 10.287, 24.561], [10.421, 5.36, 22.751], [6.961, 7.956, 20.399], [10.419, 9.14, 24.139], [1.64, 0.219, 19.263], [3.382, 6.75, 18.921], [5.17, 2.589, 24.499], [10.413, 2.635, 22.546], [8.919, 5.568, 18.955], [5.171, 5.029, 24.562], [10.456, 8.137, 20.436], [10.411, 7.887, 22.558], [8.668, 7.844, 24.519], [6.736, 8.79, 15.709], [6.919, 2.633, 22.544], [8.326, 4.69, 17.189], [8.67, 1.223, 23.029], [6.843, 2.749, 20.38], [5.173, 6.472, 23.04], [6.922, 3.882, 24.132], [1.662, 4.021, 20.828], [8.614, 9.258, 20.619], [8.832, 10.494, 16.921], [5.011, 0.279, 19.048], [3.42, 9.138, 24.136], [6.922, 5.358, 22.749], [1.672, 10.285, 24.558], [10.387, 2.914, 20.405], [5.169, 10.285, 24.558], [1.668, 7.844, 24.511], [8.672, 5.031, 24.565], [5.059, 5.431, 19.143], [3.415, 2.896, 20.462], [6.921, 9.138, 24.138], [3.332, 4.253, 18.895], [1.671, 6.473, 23.041], [6.921, 0.105, 22.744], [3.418, 7.883, 22.555], [5.424, 5.443, 16.951], [9.4, 3.992, 15.065], [0.109, 4.297, 18.85], [5.313, 9.234, 20.388], [3.118, 0.285, 16.272], [0.984, 7.849, 16.184], [8.513, 3.998, 20.22], [3.048, 1.626, 15.039], [4.774, 8.801, 13.375], [4.75, 0.393, 16.934], [7.882, 8.898, 16.921], [3.373, 1.512, 19.009], [3.335, 9.505, 18.86], [5.088, 6.9, 14.914], [3.078, 9.336, 15.53], [1.659, 0.318, 17.142], [5.867, 0.211, 14.504], [8.861, 7.593, 16.955], [9.7, 0.492, 15.32], [7.594, 5.389, 14.566], [6.263, 3.671, 18.536], [6.65, 4.199, 16.906], [2.8, 6.39, 14.654]]}, "structure_after_r2SCAN": {"cell_angstrom": [10.5, 10.5, 30.0], "elements": "O Si Si Si O O O Si O O O Si Si O Si O Si Si Si O Si O O Si O O O Si Si O O O O O Si O O Si O O Si O O O O Si O O Si O O O O Si O Si O O O Si Si O O Si O O O O O O O O O O O O O O O Hf O O O Hf O O O Hf O O Hf O Hf O O O O Hf O O O Hf O O Hf O O Hf Hf Hf O O O Hf O Hf O O O O O Hf Hf Hf Hf O O O Hf Hf O O Hf O O O Hf Hf Hf O Hf O O O Sr O O V Sr O O O O V O O Sr O O Sr O V O O V O", "tags": "0011110000011011100100011010011000111010011111001101010011111000110111101221211111121212122121112112222112212112212122121212211112221222112122211111111111111111111111", "positions_angstrom": [[3.377, 3.662, 6.113], [4.443, 4.417, 7.096], [7.154, 6.562, 9.277], [2.208, 2.172, 14.052], [7.847, 7.018, 12.582], [0.541, 5.589, 14.783], [4.053, 10.207, 8.561], [3.452, 9.07, 7.558], [10.32, 10.194, 5.926], [0.429, 7.787, 7.209], [9.6, 4.135, 7.424], [3.978, 8.556, 12.047], [4.742, 0.284, 9.907], [0.727, 4.237, 5.469], [5.174, 5.692, 11.383], [4.306, 1.836, 10.135], [1.107, 7.507, 11.692], [1.226, 7.245, 8.558], [0.24, 4.218, 8.543], [0.819, 1.819, 14.878], [5.361, 7.169, 7.041], [0.87, 9.965, 8.381], [9.397, 2.346, 5.435], [8.572, 8.068, 11.588], [0.692, 1.162, 10.314], [4.699, 8.564, 6.654], [8.217, 1.884, 11.063], [9.644, 3.925, 5.837], [10.428, 0.563, 9.056], [2.338, 8.444, 12.202], [9.021, 10.418, 9.525], [4.219, 6.012, 6.974], [7.773, 5.666, 8.068], [6.551, 6.678, 6.049], [1.272, 2.235, 11.366], [1.38, 6.008, 12.312], [9.844, 3.801, 9.864], [0.819, 9.331, 6.881], [4.291, 4.37, 11.153], [2.749, 7.837, 8.396], [1.814, 3.294, 6.315], [8.238, 7.5, 10.06], [2.124, 1.545, 12.539], [10.733, 9.537, 14.516], [5.86, 5.448, 12.84], [1.838, 5.438, 13.847], [6.019, 4.172, 6.704], [0.948, 5.666, 8.654], [7.868, 0.329, 10.57], [6.385, 0.313, 9.922], [9.992, 1.498, 7.803], [10.114, 8.087, 12.076], [1.41, 1.772, 5.905], [3.721, 3.343, 10.053], [2.364, 9.515, 6.43], [7.235, 5.285, 6.559], [4.408, 7.104, 11.326], [2.143, 3.268, 10.477], [0.918, 7.646, 10.084], [9.128, 3.255, 11.231], [7.488, 5.497, 13.045], [4.112, 3.984, 8.621], [5.928, 7.349, 8.569], [10.37, 1.303, 6.221], [6.428, 5.599, 10.348], [10.46, 2.893, 12.118], [1.483, 3.366, 7.913], [7.945, 9.615, 11.696], [4.2, 9.827, 11.049], [8.325, 4.355, 12.128], [2.241, 3.786, 13.836], [8.346, 4.826, 5.442], [6.857, 2.797, 15.466], [3.801, 5.228, 22.346], [10.799, -0.023, 22.343], [9.044, 1.394, 20.499], [7.299, 7.755, 22.156], [5.512, 1.334, 20.445], [5.57, 3.89, 20.292], [3.831, 8.003, 19.988], [5.515, 6.606, 20.454], [7.489, 8.966, 18.115], [10.75, 1.369, 18.601], [10.8, 3.754, 23.732], [2.074, 9.111, 20.338], [9.048, 2.46, 24.103], [9.177, 6.581, 20.41], [2.05, 1.09, 22.626], [8.876, 0.924, 14.165], [5.549, 7.712, 24.111], [3.801, 3.752, 23.728], [10.829, 9.342, 18.523], [5.552, 1.089, 22.626], [0.508, 6.647, 18.43], [2.059, 6.608, 20.521], [7.309, 1.047, 18.61], [3.798, 2.501, 22.142], [9.145, 0.097, 18.871], [2.008, 1.385, 20.495], [2.054, 4.9, 24.162], [3.8, -0.026, 22.34], [9.05, 6.346, 22.643], [2.049, 2.46, 24.096], [7.338, 6.268, 18.657], [2.108, 5.278, 18.991], [9.05, 10.157, 24.16], [10.801, 5.23, 22.35], [7.329, 7.801, 20.007], [10.799, 9.009, 23.738], [2.006, 0.082, 18.897], [3.755, 6.615, 18.502], [5.55, 2.459, 24.098], [10.792, 2.505, 22.145], [9.286, 5.403, 18.567], [5.55, 4.899, 24.161], [10.827, 7.983, 20.039], [10.791, 7.756, 22.157], [9.047, 7.714, 24.118], [7.12, 8.772, 15.321], [7.299, 2.503, 22.143], [8.693, 4.459, 16.849], [9.049, 1.093, 22.628], [7.216, 2.627, 19.967], [5.552, 6.341, 22.639], [7.301, 3.752, 23.731], [2.043, 3.886, 20.434], [8.976, 9.109, 20.236], [9.204, 10.375, 16.61], [5.41, 0.134, 18.685], [3.8, 9.008, 23.735], [7.302, 5.228, 22.348], [2.051, 10.155, 24.157], [10.763, 2.778, 20.018], [5.549, 10.155, 24.158], [2.047, 7.713, 24.11], [9.052, 4.901, 24.164], [5.436, 5.274, 18.744], [3.794, 2.751, 20.06], [7.3, 9.007, 23.737], [3.711, 4.104, 18.51], [2.05, 6.342, 22.64], [7.301, -0.025, 22.343], [3.798, 7.753, 22.154], [5.72, 5.315, 16.595], [9.638, 3.736, 14.693], [0.481, 4.148, 18.473], [5.674, 9.082, 19.993], [3.485, 0.028, 16.043], [1.213, 7.661, 15.97], [8.888, 3.857, 19.842], [3.443, 1.365, 14.754], [4.93, 8.859, 13.279], [5.168, 0.196, 16.576], [8.243, 8.794, 16.551], [3.754, 1.361, 18.602], [3.702, 9.37, 18.426], [5.174, 7.066, 14.915], [3.38, 9.028, 15.419], [1.971, 0.211, 16.794], [6.296, 0.337, 14.291], [9.19, 7.466, 16.539], [10.142, 0.421, 15.095], [7.709, 5.224, 14.579], [6.649, 3.568, 18.114], [6.995, 4.118, 16.441], [3.0, 6.325, 14.46]]}, "run_times": ["melt and quench of 2 cells with the learned potential PET-MAD, 64 runs (166 atoms): 2,007 to 5,670 s each on 4 vCPUs (AMD EPYC, Intel Xeon).", "r²SCAN relaxation, 128 runs (166 atoms): 115 to 1,144 s each on 16 vCPUs (AMD EPYC, Intel Xeon).", "HSE06 single point, 4 runs (166 atoms): 723 to 1,045 s each on 16 vCPUs (AMD EPYC, Intel Xeon)."]}